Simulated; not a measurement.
{"material": "amorphous Sm₀.₈Zr₀.₂O₁.₁₆N₀.₂₉ on 4H-SiC", "family": "amorphous insulators on GaN and silicon carbide", "design": {"channel": "4H-SiC", "host": "Sm", "guest": "Zr", "share": 0.2, "nitrogen": 0.2}, "what": "one cell of amorphous Sm₀.₈Zr₀.₂O₁.₁₆N₀.₂₉", "formula": "Sm32Zr8N12O46", "method": "Quenched from the melt with the learned potential PET-MAD, which also gave the vibrations, and relaxed with its cell in r²SCAN (our DFT code). The gap with vibrations is from one snapshot, so its difference from the gap at rest is noisy. A gap is at Γ. It passes over one filled level for every 20 anions, and up to as many empty ones that are spread over fewer than ten atoms. The optical permittivity is from r²SCAN in VASP.", "check_against_measurements": {"summary": "Barriers for holes were compared with 18 photoemission values from three groups, mostly of simple oxides on GaN. A change of insulator within one group's values was 0.63 eV off, against 1.03 eV for predicting no change, but among the metal oxides alone it was hardly better than predicting no change. Barriers for electrons failed the same check (1.6 eV off, no better than no change), and oxynitrides, the interface's own dipole and the other properties are unchecked.", "properties": {"barrier for holes": {"bar": "missed, with an error in a change of 0.63 eV, where 0.5 was allowed and predicting no change gives 1.03", "least_change_taken_as_resolved": "0.65 eV"}}, "failed": {"barrier for electrons": "an error in a change of 1.63 eV, against a bar of 0.50 and 1.60 for predicting no change"}}, "known_limit": "Against 12 measured cases on GaN and SiC, ten of this method's conduction edges were within about 0.8 eV, as often high as low. MgO's was about 3 eV too low, and that of an oxide of Al and Ti 1.5 eV too high. So a change in the barrier for electrons between insulators was no better than predicting none. Where our DFT code holds a lanthanide's 4f shell in the core, it uses pslibrary's PAW files with an added f projector. That projector was set by agreement with VASP, so a repeat in VASP isn't wholly independent.", "caveats": ["The learned potential treated Sm as Y. DFT has Sm with its 4f shell in the core, so the edges leave out any 4f levels.", "By our own rule, a cell is partly crystallised if its cations' strongest Bragg peak is over half a perfect crystal's. Glassy ones have 0.15 to 0.4 of it, and some lie between.", "The hybrid's gaps of these glasses can miss those of real films by about 2 eV either way. Silica's is 9.9 eV against a measured 8.9 (Afanas'ev and Stesmans, 2000), and MgO's barriers on GaN are 2.3 eV for holes and 0.1 for electrons, against a measured 1.2 and 2.8 (Supardan and colleagues, 2019)."], "quench_ps": 13.8, "partly_crystallised": false, "density_g_cm3": 6.584, "optical_permittivity_zz": 4.503, "gap_ev": {"r2scan": 2.86, "hse06": 3.631, "dielectric_dependent_pbe0": 4.145, "dielectric_dependent_pbe0_with_vibrations": 4.1}, "cations": {"Sm": {"anions_around": 5.875, "median_bond_angstrom": 2.353}, "Zr": {"anions_around": 5.125, "median_bond_angstrom": 2.107}}, "largest_force_left_ev_angstrom": 0.054, "structure_from_learned_potential": {"lattice_angstrom": [[11.526, 0.0, 0.0], [0.0, 11.526, 0.0], [0.0, 0.0, 11.526]], "sites_fractional": [["N", 0.8845, 0.8219, 0.0606], ["Sm", 0.9001, 0.9726, 0.9042], ["Sm", 0.5209, 0.3346, 0.3117], ["Sm", 0.3741, 0.7994, 0.0517], ["O", 0.7906, 0.7771, 0.546], ["O", 0.2584, 0.6965, 0.4553], ["Zr", 0.2408, 0.3202, 0.5197], ["Sm", 0.9578, 0.6377, 0.1689], ["Sm", 0.2856, 0.0663, 0.2437], ["Zr", 0.3263, 0.5584, 0.7772], ["O", 0.3428, 0.9402, 0.3895], ["N", 0.826, 0.5685, 0.0369], ["Sm", 0.937, 0.8848, 0.6252], ["Sm", 0.6715, 0.1778, 0.9367], ["O", 0.7415, 0.8318, 0.866], ["O", 0.9654, 0.8096, 0.8001], ["O", 0.0273, 0.0316, 0.7719], ["O", 0.4616, 0.1488, 0.2945], ["Sm", 0.4891, 0.8382, 0.3303], ["O", 0.0401, 0.6179, 0.9265], ["Sm", 0.6514, 0.8939, 0.5926], ["Sm", 0.0205, 0.121, 0.4151], ["O", 0.2882, 0.6831, 0.9298], ["O", 0.8839, 0.547, 0.315], ["N", 0.5076, 0.8503, 0.7171], ["Zr", 0.2043, 0.3109, 0.7964], ["O", 0.0239, 0.7331, 0.5269], ["O", 0.2011, 0.2026, 0.3772], ["N", 0.3183, 0.1884, 0.8458], ["Sm", 0.7092, 0.1768, 0.5556], ["O", 0.5464, 0.3732, 0.1292], ["O", 0.9572, 0.781, 0.3105], ["Sm", 0.1327, 0.8347, 0.3967], ["O", 0.1058, 0.9839, 0.2808], ["N", 0.002, 0.0498, 0.0549], ["O", 0.3001, 0.4426, 0.1656], ["Sm", 0.3883, 0.3181, 0.0232], ["O", 0.9181, 0.3882, 0.7591], ["O", 0.8694, 0.052, 0.2843], ["N", 0.2444, 0.4425, 0.6604], ["Zr", 0.8788, 0.6582, 0.4525], ["Sm", 0.363, 0.8089, 0.5965], ["O", 0.23, 0.6953, 0.6952], ["Zr", 0.7999, 0.4798, 0.6732], ["O", 0.3371, 0.999, 0.6191], ["Sm", 0.5911, 0.7084, 0.8152], ["O", 0.5433, 0.1367, 0.6662], ["O", 0.066, 0.2617, 0.8907], ["Sm", 0.1813, 0.0861, 0.9716], ["O", 0.6025, 0.0117, 0.4511], ["O", 0.7395, 0.0855, 0.0907], ["Sm", 0.4382, 0.0217, 0.7952], ["N", 0.0868, 0.9716, 0.5351], ["O", 0.1553, 0.6573, 0.1903], ["O", 0.6037, 0.9131, 0.2111], ["O", 0.293, 0.9666, 0.0829], ["N", 0.691, 0.2615, 0.372], ["O", 0.8002, 0.0157, 0.613], ["Sm", 0.9464, 0.2053, 0.7228], ["N", 0.2928, 0.4355, 0.9022], ["O", 0.9741, 0.2738, 0.2889], ["N", 0.1438, 0.2169, 0.6326], ["O", 0.8142, 0.1287, 0.8355], ["O", 0.5561, 0.3279, 0.8968], ["Sm", 0.5, 0.3262, 0.7161], ["Sm", 0.6695, 0.4602, 0.0113], ["Sm", 0.6635, 0.895, 0.0347], ["Sm", 0.5537, 0.5721, 0.5265], ["N", 0.7539, 0.5845, 0.8035], ["Sm", 0.1515, 0.338, 0.2348], ["Zr", 0.8604, 0.6962, 0.9145], ["O", 0.797, 0.3188, 0.0127], ["Sm", 0.8959, 0.1943, 0.1281], ["O", 0.4012, 0.7231, 0.2169], ["Sm", 0.195, 0.5473, 0.0377], ["O", 0.895, 0.2365, 0.5328], ["Sm", 0.9447, 0.4308, 0.9451], ["Zr", 0.9558, 0.9313, 0.187], ["O", 0.2438, 0.2091, 0.1159], ["Sm", 0.6661, 0.0815, 0.2769], ["N", 0.4882, 0.5503, 0.7133], ["O", 0.4109, 0.2842, 0.5209], ["O", 0.5436, 0.7511, 0.9912], ["O", 0.0503, 0.4346, 0.1028], ["O", 0.5573, 0.0258, 0.941], ["O", 0.9466, 0.5213, 0.5543], ["Sm", 0.3067, 0.5835, 0.3035], ["O", 0.4617, 0.5, 0.3861], ["O", 0.2392, 0.9427, 0.8301], ["O", 0.5257, 0.7556, 0.494], ["Sm", 0.1447, 0.7764, 0.8415], ["Sm", 0.1368, 0.5799, 0.5587], ["Sm", 0.4358, 0.0957, 0.4881], ["O", 0.7364, 0.5412, 0.5044], ["Zr", 0.1741, 0.0446, 0.6709], ["O", 0.677, 0.3504, 0.6494], ["O", 0.1818, 0.4497, 0.4084], ["Sm", 0.8506, 0.3753, 0.3988]]}, "structure_after_r2scan": {"lattice_angstrom": [[11.773, -0.123, 0.107], [-0.123, 11.762, -0.351], [0.107, -0.351, 11.751]], "sites_fractional": [["N", 0.8713, 0.8358, 0.0561], ["Sm", 0.9015, 0.9759, 0.8998], ["Sm", 0.5234, 0.3339, 0.3099], ["Sm", 0.4044, 0.8096, 0.0522], ["O", 0.7736, 0.7624, 0.5604], ["O", 0.2541, 0.6977, 0.4675], ["Zr", 0.2434, 0.3214, 0.5218], ["Sm", 0.9541, 0.637, 0.1832], ["Sm", 0.2843, 0.0618, 0.2274], ["Zr", 0.3235, 0.5583, 0.7831], ["O", 0.3362, 0.9414, 0.368], ["N", 0.829, 0.58, 0.0417], ["Sm", 0.9372, 0.8786, 0.6297], ["Sm", 0.6703, 0.1863, 0.9354], ["O", 0.7528, 0.8276, 0.8539], ["O", 0.9773, 0.8039, 0.8048], ["O", 0.0352, 0.0324, 0.7705], ["O", 0.4617, 0.1487, 0.2881], ["Sm", 0.4836, 0.8373, 0.3299], ["O", 0.0429, 0.6332, 0.9522], ["Sm", 0.6423, 0.896, 0.5933], ["Sm", 0.0281, 0.1189, 0.4143], ["O", 0.3001, 0.687, 0.936], ["O", 0.87, 0.5511, 0.3285], ["N", 0.5057, 0.8454, 0.7253], ["Zr", 0.2064, 0.3131, 0.7945], ["O", 0.0122, 0.726, 0.5156], ["O", 0.206, 0.2038, 0.373], ["N", 0.321, 0.1997, 0.8398], ["Sm", 0.7116, 0.1679, 0.5514], ["O", 0.5509, 0.3745, 0.1302], ["O", 0.9573, 0.8026, 0.2931], ["Sm", 0.1308, 0.825, 0.3789], ["O", 0.1053, 0.9865, 0.2749], ["N", 0.003, 0.0549, 0.0532], ["O", 0.3011, 0.4471, 0.1663], ["Sm", 0.3878, 0.3254, 0.0188], ["O", 0.9293, 0.3888, 0.7593], ["O", 0.8635, 0.0536, 0.2752], ["N", 0.2416, 0.4416, 0.6642], ["Zr", 0.8652, 0.6388, 0.4781], ["Sm", 0.3516, 0.8061, 0.6139], ["O", 0.225, 0.6882, 0.7124], ["Zr", 0.8037, 0.4658, 0.6847], ["O", 0.337, 0.9961, 0.6072], ["Sm", 0.604, 0.7011, 0.8069], ["O", 0.5424, 0.1274, 0.6558], ["O", 0.0705, 0.2628, 0.8855], ["Sm", 0.1778, 0.0936, 0.9588], ["O", 0.5966, 0.9993, 0.437], ["O", 0.7353, 0.0912, 0.0856], ["Sm", 0.4368, 0.0263, 0.7928], ["N", 0.0842, 0.9677, 0.532], ["O", 0.1503, 0.6584, 0.2259], ["O", 0.5548, 0.9175, 0.1781], ["O", 0.2774, 0.9558, 0.0553], ["N", 0.6887, 0.2557, 0.3715], ["O", 0.8045, 0.0122, 0.6065], ["Sm", 0.9488, 0.2027, 0.7193], ["N", 0.2872, 0.4417, 0.9035], ["O", 0.977, 0.272, 0.2902], ["N", 0.1512, 0.2122, 0.6268], ["O", 0.8171, 0.1291, 0.8365], ["O", 0.5544, 0.334, 0.8967], ["Sm", 0.5004, 0.3294, 0.7166], ["Sm", 0.6691, 0.4759, 0.0119], ["Sm", 0.6725, 0.8982, 0.0242], ["Sm", 0.5551, 0.5804, 0.5343], ["N", 0.7653, 0.5757, 0.8132], ["Sm", 0.1541, 0.3384, 0.2354], ["Zr", 0.8688, 0.7004, 0.9235], ["O", 0.7971, 0.3299, 0.0133], ["Sm", 0.894, 0.1997, 0.1262], ["O", 0.3943, 0.7166, 0.2082], ["Sm", 0.2014, 0.5629, 0.0532], ["O", 0.8968, 0.2354, 0.5302], ["Sm", 0.9492, 0.437, 0.9489], ["Zr", 0.9542, 0.9377, 0.1831], ["O", 0.2484, 0.2096, 0.1092], ["Sm", 0.6554, 0.0795, 0.267], ["N", 0.4836, 0.5434, 0.7158], ["O", 0.4096, 0.2877, 0.5223], ["O", 0.5672, 0.7305, 0.9872], ["O", 0.0524, 0.4413, 0.1099], ["O", 0.559, 0.0262, 0.9358], ["O", 0.941, 0.5145, 0.5635], ["Sm", 0.3133, 0.5827, 0.3157], ["O", 0.4673, 0.5024, 0.3909], ["O", 0.2438, 0.9455, 0.8023], ["O", 0.5156, 0.7588, 0.4952], ["Sm", 0.1548, 0.7887, 0.8666], ["Sm", 0.132, 0.5794, 0.5667], ["Sm", 0.4307, 0.0968, 0.48], ["O", 0.7331, 0.5204, 0.5247], ["Zr", 0.1754, 0.0422, 0.6602], ["O", 0.6891, 0.3316, 0.6687], ["O", 0.1874, 0.446, 0.4162], ["Sm", 0.8502, 0.3681, 0.4035]]}, "run_times": ["r²SCAN and HSE06 on the channel's crystal in our DFT code (8 atoms): 8 s on 16 vCPUs (Intel Xeon).", "melt, quench and vibrations of the glass with PET-MAD, 6 runs (98 atoms): 1,745 to 1,805 s each on 4 vCPUs (AMD EPYC).", "r²SCAN relaxation of the glass in our DFT code, 6 runs (98 atoms): 233 to 670 s each on 16 vCPUs (Intel Xeon).", "levels of the glass in our DFT code, once with HSE06 and twice with dielectric-dependent PBE0, 6 runs (98 atoms): 422 to 755 s each on 16 vCPUs (Intel Xeon).", "melt and quench of the insulator on the channel with PET-MAD, 10 runs (265 atoms): 437 to 1,484 s each on 16 vCPUs (AMD EPYC, Intel Xeon).", "r²SCAN relaxation of the stack in our DFT code, 10 runs (361 atoms): 215 to 833 s each on 16 vCPUs (Intel Xeon)."]}